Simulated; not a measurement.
{"formula": "CeGaO3", "space_group": "Pnma", "property": "magnetic ground state among collinear orders", "method": {"name": "r²SCAN+U (U = 1 eV on Ce)", "program": "dft", "known_error": "On oxides and halides of Ce and uranium we have tested it on only two measured magnets, which are too few to give its error."}, "notes": ["The moments are spins alone, and a site's is that within a sphere whose radius is about 0.4 of its atom's shortest bond.", "The electrons with a U may settle in several states, and this is the lowest that a search found in this cell. The moment on Ce is the spin alone, without the orbital moment, which opposes the spin and is usually larger.", "In our tests on UO₂, CeO₂ and CeF₃, the gap in r²SCAN+U was about 1 to 3 eV too narrow (against the measured gaps in Chen and Kaltsoyannis, J. Phys. Chem. C 126, 11426, 2022; Lukens et al., Chemical Science, 2023; and Itoh et al., Journal of Luminescence, 2009)."], "caution": "Some of these results are doubtful; see the notes after them.", "structure": {"cell": {"a": 5.516, "b": 7.771, "c": 5.463}, "sites": [["Ce", "4c", 0.0296, 0.25, 0.4934], ["Ga", "4a", 0, 0, 0], ["O", "4c", 0.4863, 0.25, 0.5736], ["O", "8d", 0.2156, 0.539, 0.7154]], "relaxed_in": "r²SCAN+U (U = 1 eV on Ce)", "starting_structure": "a calculated one from the Open Quantum Materials Database"}, "values": {"magnetic_order": "ferromagnetic", "kind_of_order_is_decided_in_this_method": false, "net_moment_μB_per_formula_unit": 1.0, "magnetisation_T": 0.2, "site_moments_μB": {"Ce": 0.95}, "list_of_orders": [{"order": "parallel spins", "energy_meV_per_magnetic_atom": 0}, {"order": "spins opposed in none of the Ce–Ce pairs at 3.83 Å, half at 3.90 Å, half at 5.34 Å, none at 5.46 Å and none at 5.52 Å", "energy_meV_per_magnetic_atom": 0.1}, {"order": "spins opposed in all of the Ce–Ce pairs at 3.83 Å, half at 3.90 Å, half at 5.34 Å, all at 5.46 Å and none at 5.52 Å", "energy_meV_per_magnetic_atom": 0.2}, {"order": "spins opposed in half of the Ce–Ce pairs at 3.83 Å, none at 3.90 Å, half at 5.34 Å, all at 5.46 Å and all at 5.52 Å", "energy_meV_per_magnetic_atom": 0.2}]}, "ground_state": {"method": "r²SCAN+U", "program": "dft", "energy_above_hull_meV_per_atom": 0}, "notes_on_the_results": {"notes": ["By their coarse meshes of k-points, the list's energies can be several meV off.", "The lowest orders that were compared lie within 1 meV per magnetic atom of each other, so in this method the crystal would order only below about 10 K, if at all, unless other pairs of spins couple more strongly.", "The magnetic order is undecided, since the lowest states are too close to rank with confidence. One of them has opposed spins and no net moment, and the values are for another. The pairs that O bridges at over 140° are Ce–O–Ce at 5.34 to 5.52 Å (162 to 170°).", "This is the lowest state found from 15 collinear starts. The list's distances and energies, per Ce, are from rougher runs with fewer k-points, on the structure relaxed from parallel spins. With the full k-points, and relaxed only where that promised a gain, the best other state lies 0.1 meV per Ce higher. In the rougher runs, an opposed order at +0.7 meV per Ce has a gap in r²SCAN+U that is 0.13 eV wider than parallel spins'. The list leaves out further states, from +0.3 up."]}}